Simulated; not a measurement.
{"formula": "La2RhIn8", "space_group": "P4/mmm", "property": "surface energy and work function", "of": {"face": "(0 0 1)", "terminations": ["LaIn, with 2 In at 2.34 Å beneath it as cut", "2 In, with LaIn at 2.42 Å beneath it as cut"]}, "method": {"name": "r²SCAN on a slab", "program": "dft", "known_error": "In our r²SCAN tests, work functions were 0.2 eV too low on average and up to 0.7 (37 faces of 16 crystals), and five elements' mean surface energies within 21% of measurement; compounds' are untested."}, "notes": ["The surface stress is rough: in our test on one face of a metal, it went from 0.8 to 1.9 N/m with the mesh and the thickness.", "The cut breaks 18.0 In–In (3.38 Å) and 18.0 La–In (3.38 Å) bonds per nm², for the two new faces together.", "The slab's two sides differ, so its energy and stress are their means, and any pair of numbers is in the order of the terminations.", "The slab is bare and stoichiometric. A learned potential (PET-OMat) chose its cut and starting positions, from which r²SCAN relaxed it, with its middle held. A reconstruction may have been missed, and no other thickness was tried."], "values": {"mean_surface_energy_J_per_m2": 0.79, "work_function_eV": [3.16, 4.19], "mean_tensile_surface_stress_averaged_over_directions_N_per_m": 1.4, "outer_atoms_move_out_from_slab_middle_A": [{"In": -0.18, "La": -0.04}, {"In": 0.08}]}, "structure": {"cell": {"a": 4.72, "c": 12.443}, "sites": [["La", "2g", 0, 0, 0.3055], ["Rh", "1a", 0, 0, 0], ["In", "2e", 0, 0.5, 0.5], ["In", "2h", 0.5, 0.5, 0.3055], ["In", "4i", 0, 0.5, 0.1177]], "relaxed_in": "r²SCAN", "starting_structure": "a measured one from the Crystallography Open Database", "slab": {"atoms": 11, "thickness_A": 12.4, "surface_cell": {"a": 4.72, "b": 4.72, "gamma": 90.0}}}, "ground_state": {"method": "r²SCAN", "program": "dft", "energy_above_hull_meV_per_atom": 1, "magnetic_order": "none"}, "run_times": {"this_property": ["The learned potential PET-OMat, first guess at the structure, which DFT may not use (11 atoms): 10 s on 4 vCPUs (AMD EPYC).", "The learned potential PET-OMat, screening and relaxations of candidate slabs, 3 runs (at most 112 atoms): from 27 s (1 face) to 3.9 min (13 faces) on 16 vCPUs (AMD EPYC), summing to 4.8 min.", "r²SCAN relaxation in a fixed cell, 3 runs (cell with vacuum): from 19 s (11 atoms, 64 k-points, 5 steps) to 90 s (44 atoms, 18 k-points, 6 steps) on 16 vCPUs (AMD EPYC), summing to 2.7 min.", "r²SCAN single point, 5 runs: from 14 s (11 atoms, 864 k-points) to 84 s (44 atoms, 36 k-points, cell with vacuum) on 16 vCPUs (AMD EPYC), summing to 3.9 min.", "r²SCAN single point (11 atoms, 144 k-points, cell with vacuum): 22 s on 4 vCPUs (AMD EPYC).", "Together these used 3.1 vCPU-hours.", "These runs were for 3 cuts of its faces together."]}}